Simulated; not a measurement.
{"formula": "Ho2Te5", "space_group": "Cmcm", "property": "Bader charges", "method": {"name": "r²SCAN+rVV10, with Bader's analysis of the density", "program": "our DFT code", "known_error": "In our tests on ten compounds of lanthanides with 4f in the core, our DFT code's charge on the lanthanide was 0.03 to 0.08 e higher than VASP's, and no other element's differed by more."}, "notes": ["Sites are numbered by element in the order of the structure's list, and are given only where an element's atoms differ by 0.05 e or more.", "A Bader charge is not an oxidation state: in a salt it's usually smaller, and in an alloy it also counts how the atoms share the space.", "Our own script averages the atoms' charges, and gives any maximum of the density on a bond between two like atoms of a non-metal or metalloid to those atoms.", "Electrons between the atoms, as in an electride, count as an atom's unless the density has a maximum there.", "The values leave out spin–orbit coupling.", "The remaining notes are on the crystal's structure and ground state.", "Ho is calculated as trivalent, with its 4f electrons held in the core, so their moment and levels are left out. Its PAW file is pslibrary's, regenerated with an added f projector that was set by agreement with VASP.", "The ground state's values with spin–orbit coupling are our DFT code's without it, plus the changes that VASP finds in r²SCAN, since our DFT code can't add it with our PAW files that hold 4f electrons in the core."], "values": {"mean_charges_e": {"Ho": 1.75, "Te": -0.7}, "charges_of_unlike_sites_e": {"Te1": -1.16, "Te2": -1.16, "Te3": -0.32, "Te4": -0.53, "Te5": -0.32}, "mean_basin_volumes_Å3": {"Ho": 17.0, "Te": 33.9}}, "structure": {"cell": {"a": 4.349, "b": 43.189, "c": 4.331}, "sites": [["Ho", "4c", 0, 0.0991, 0.25], ["Ho", "4c", 0, 0.3072, 0.25], ["Te", "4c", 0, 0.1732, 0.25], ["Te", "4c", 0, 0.379, 0.25], ["Te", "4c", 0, 0.543, 0.25], ["Te", "4c", 0, 0.7502, 0.25], ["Te", "4c", 0, 0.9571, 0.25]], "relaxed_in": "r²SCAN+rVV10", "starting_structure": "a calculated one from the Materials Project"}, "ground_state": {"method": "r²SCAN+rVV10", "program": "our DFT code", "energy_above_hull_meV_per_atom": 15, "magnetic_order_without_4f_moments": "none"}, "run_times": {"this_property": ["Our DFT code, r²SCAN+rVV10 single point with Bader charges (14 atoms, 480 k-points): 40 s on 16 vCPUs (AMD EPYC)."]}}